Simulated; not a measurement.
{"formula": "IrTeSe", "space_group": "P3m1", "property": "Mössbauer parameters", "of": {"nucleus": "193Ir"}, "method": {"name": "r²SCAN+rVV10", "program": "our DFT code", "known_error": "These runs use's own PAW data, which differ from the ground state's."}, "notes": ["Spin–orbit coupling is left out, which can move the gradients at and beside Ir and Te. In our tests it moved some heavy elements' by next to nothing, and Bi's in Bi₂Se₃ by over half."], "structure": {"cell": {"a": 3.811, "c": 5.243}, "sites": [["Ir", "1a", 0, 0, 0], ["Te", "1b", "1/3", "2/3", 0.2719], ["Se", "1c", "2/3", "1/3", 0.7625]], "relaxed_in": "r²SCAN+rVV10", "starting_structure": "a calculated one from the Alexandria database"}, "values": {"sites": {"Ir": {"isomer_shift_mm_per_s": -0.34, "quadrupole_splitting_mm_per_s": 0.9, "Vzz_1e21_V_per_m2": 5.82, "asymmetry": 0, "Vzz_axis": "along c"}}}, "ground_state": {"method": "r²SCAN+rVV10", "program": "our DFT code", "energy_above_hull_meV_per_atom": 96, "magnetic_order": "none"}, "repeats": [{"of": "a Mössbauer calculation", "report": ["Mössbauer parameters of ¹⁹³Ir, by VASP in r²SCAN+rVV10, for the crystal at rest and without moments. Every atom is held where it was in our DFT code's calculation of the quadrupole splitting.", "Ir: quadrupole splitting +0.92 mm/s, from Vzz = +5.97 along c and η = 0.", "Vzz is in 10²¹ V/m², and the splitting is for Q = +751 mb.", "Spin–orbit coupling is left out, which can move the gradients at and beside Ir and Te.", "By ABINIT in r²SCAN, with every atom held where it was in our DFT code's calculation, the isomer shift of ¹⁹³Ir is −0.32 mm/s at Ir. ABINIT freezes the core electrons, so it has a straight-line calibration of its own, which misses 7 measured sites by 0.18 mm/s on average.", "ABINIT's shift is for our DFT code's structure, and comes from a line of its own, fitted to nearly the same measured crystals. It leaves out the dispersion correction. The number of sites follows from the structure, which the repeat holds, so it isn't checked.", "In our repeats of about 150 crystals, VASP's gradients of over 10²¹ V/m² at Os to Hg differed in size from those of our DFT code by a median 19%, and were the larger four times in five."]}], "notes_on_the_results": {"notes": ["The parameters are for atoms at rest. Velocities are for the γ ray of 73 keV. The splitting has the sign of eQVzz, for the ground level's tabulated quadrupole moment Q of +751 mb (Stone, IAEA, INDC(NDS)-0833, 2021).", "By Löwdin's projections in our DFT code, Ir's d orbitals hold 8.03 electrons, and dxy + dx²−y² − (dxz + dyz)/2 − dz² is +0.01, with z along the axis of Vzz. These counts move charge from anions to cations, so they compare only between sites with like neighbours, and to about 0.03 electron. A positive imbalance makes Vzz more positive, but uneven p orbitals, which aren't counted, often outweigh it.", "The isomer shift is against Ir metal, from the density at the nucleus by a straight line that is fitted to the measured shifts of 7 sites. So few sites make the known error itself unsure, and five of them are complex ions, which we calculated in salts of our own choice."]}, "run_times": {"this_property": ["Our DFT code, r²SCAN+rVV10 single point with electric field gradients (3 atoms, 17,661 k-points): 1.9 min on 4 vCPUs (Intel Xeon).", "Our DFT code, r²SCAN+rVV10 single point with electric field gradients on a coarser k-mesh as a check (3 atoms, 6,174 k-points): 92 s on 4 vCPUs (Intel Xeon).", "Our DFT code, r²SCAN+rVV10 single point (3 atoms, 3,900 k-points): 42 s on 4 vCPUs (Intel Xeon).", "Together these used 17 vCPU-minutes."]}}